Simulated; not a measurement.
{"formula": "TaN", "space_group": "Fm-3m", "property": "dilute substitutional solute", "of": {"solute": "Ti", "on_the_site_of": "Ta"}, "method": {"name": "r²SCAN supercell, relaxed in a fixed cell and corrected for its strain", "program": "dft", "known_error": "In pure non-magnetic metals, plain r²SCAN missed 22 measured heats of solution by 0.13 eV on average and up to 0.5, 32 changes of volume by 0.6 Å³ and up to 3.8, with transition metals' the worst, and 18 bindings with a vacancy by 0.07 eV and up to 0.2, and all three heats at saturation were 0.3 to 0.7 eV too high; no compound was checked."}, "notes": ["One atom of Ti took the place of one of Ta in a supercell of 54 atoms that repeats every 9.3 Å, and the atoms were relaxed in the fixed cell.", "No site between the atoms was calculated. Each relaxation kept its starting symmetry, so a lower form with less would have been missed. Zero-point motion and the entropy of vibrations are left out.", "The values leave out spin–orbit coupling."], "caution": "Some of these results are doubtful; see the notes after them.", "structure": {"cell": {"a": 4.396}, "sites": [["Ta", "4a", 0, 0, 0], ["N", "4b", 0.5, 0.5, 0.5]], "relaxed_in": "r²SCAN", "starting_structure": "a calculated one from the Materials Project"}, "values": {"replaces": "Ta", "heat_of_solution_from_its_element_eV": -2.89, "chemical_potential_of_the_replaced_atom_for_that_heat_from_its_element_eV": -0.6, "heat_of_solution_at_saturation_eV": -0.44, "change_of_volume_Å3_per_solute_atom": -3.4, "strongest_binding_with_a_neighbouring_vacancy_that_is_not_rare_at_that_chemical_potential_eV": null}, "ground_state": {"method": "r²SCAN", "program": "dft", "energy_above_hull_meV_per_atom": 397, "magnetic_order": "none"}, "notes_on_the_results": {"notes": ["With a vacancy of N at 2.20 Å, a check fails. The crystal itself has a lower form, into which the defect lets it relax. With the atom put back, the supercell of 54 atoms relaxes to 41 meV per atom under the crystal, or 2.20 eV in all. There N has moved furthest, by 0.30 Å, and to within 0.1 Å the space group is I4mm. So any figure below for the binding energy is only as calculated, and doesn't count as a value.", "Its heat of solution on Ta is −2.89 eV, counted from ω-Ti (space group P6/mmm, lower in r²SCAN than its usual form), so dissolving it gives off heat. That is for the growth of the host that favours the solute most, with a chemical potential, counted from the element at 0 K, of −0.60 eV for Ta, in equilibrium with solid Ta₅N₆ from the Materials Project. At saturation the heat on Ta is −0.44 eV, with chemical potentials, counted from the elements at 0 K, of −2.44 eV for Ti and −0.60 eV for Ta, in equilibrium with solid Ta₂N from the Materials Project and solid TiTa₉N₁₂ from our own calculations. That heat depends on how stable solid TiTa₉N₁₂ really is, for which only a predicted structure was used. With little or no cost even then, it may dissolve far beyond the dilute limit, or form a compound that isn't listed. The other elements' sites weren't calculated, and may be cheaper. The host lies 289 meV per atom above its competing phases, which set the chemical potentials. Its own atoms' are on average that much higher, and one element's may be several times that, which would shift the heats.", "Relaxing moves the nearest atoms: 6 N by 0.08 Å inwards on average. By the cell's stress and the host's bulk modulus, each atom of Ti would shrink the crystal by 3.4 Å³, or 32% of a mean atom's volume. For the fixed cell's strain, 0.01 eV has been taken off its energy there. The Ti has next to no moment.", "Its binding energy with a vacancy of N at 2.20 Å is −2.21 eV, so they repel. There the Ti, which is on Ta, moves 0.20 Å towards the empty site. With other neighbours it is −0.92 eV for Ta at 3.11 Å. Each is counted from the solute and the vacancy in cells of their own, with every cell corrected for its strain. A lone vacancy takes −2.79 eV on N and −2.47 eV on Ta, in the growth for which the heat of solution is given. A kind that takes over 0.3 eV more than the cheapest is rare, and its binding doesn't count.", "With a vacancy of Ta at 3.11 Å, a check fails. The crystal itself has a lower form, into which the defect lets it relax. With the atom put back, the supercell of 54 atoms relaxes to 45 meV per atom under the crystal, or 2.43 eV in all. There Ta has moved furthest, by 0.28 Å, and to within 0.1 Å the space group is Imm2. The electrons or holes that it frees crowd the bands of so small a supercell, which can make its energy far too high. That bears on no value, but does on any figure above for that site or pair.", "The remaining notes are on the crystal's structure and ground state.", "The crystal lies 397 meV per atom above another structure of this formula, a measured one (COD 2106407) in space group P-62m."]}, "run_times": {"this_property": ["Choice of a supercell: 3 s on 16 vCPUs (Intel Xeon).", "r²SCAN single point, 4 runs: from 3 s (2 atoms, 21×21×21 k-mesh) to 43 s (54 atoms, 7×7×7 k-mesh) on 4 vCPUs, summing to 55 s.", "r²SCAN single point, 15 runs: from 12 s (54 atoms, 3×3×3 k-mesh, spin-polarised) to 2.2 min (54 atoms, 7×7×7 k-mesh) on 16 vCPUs (AMD EPYC), summing to 11 min.", "r²SCAN relaxation in a fixed cell, 10 runs (3×3×3 k-mesh): from 11 s (54 atoms, 5 steps) to 66 s (53 atoms, 14 steps) on 16 vCPUs, summing to 4.7 min.", "Together these used 4.4 vCPU-hours.", "Its runs, timed or not, include those on the perfect crystal, but not any shared ones behind its elements' energies and its competing phases."]}}